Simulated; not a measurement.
{"formula": "Pb2(HF2)(PF6)F2", "space_group": "P-1", "property": "Seebeck coefficient against doping and temperature", "of": {"carriers": "holes"}, "method": {"name": "Boltzmann equation at a constant relaxation time, on r²SCAN's bands with spin–orbit coupling and without rVV10", "program": "The DFT code and BoltzTraP2 26.3.1", "known_error": "In our only tests with gaps over 1 eV in r²SCAN, on three oxides and TiCoSb, whose gaps reach 2.2 eV, it fell short of all 14 measured coefficients, typically by a third. Our checks add no k-points between the lines that a note describes, so a value can occasionally be off by several times what they show, above all where many bands cross near an edge, as in a supercell."}, "notes": ["Each mass is that of one parabolic band with as many holes and the same conductivity or Seebeck coefficient.", "The values without an axis are for grains of all orientations side by side. In so low a symmetry the axes are the conductivity's principal ones, which are found anew at each doping and temperature.", "While one sign of carrier conducts, the coefficient depends on how the relaxation time changes with energy, and not on its length. The second set of values has scattering in proportion to the density of states, which in doped crystals missed measurements by more, nearly always falling short, and sometimes had the wrong sign.", "Doping only moves the Fermi level in the static crystal's bands, which is crude at 10²¹ per cm³. Phonon drag and polarons are left out, and whether the crystal can be so doped or so heated isn't calculated.", "The remaining notes are on the crystal's structure and ground state.", "Without spin–orbit coupling, the gap in r²SCAN+rVV10 of a halide of Tl or Pb is typically about 10% too narrow.", "With spin–orbit coupling a gap in r²SCAN+rVV10 is usually too narrow, so it needn't be nearer the real one than the gap without."], "caution": "Some of these results are doubtful; see the notes after them.", "structure": {"cell": {"a": 4.527, "b": 4.704, "c": 8.717, "alpha": 86.41, "beta": 76.56, "gamma": 81.91}, "sites": [["Pb", "2i", 0.3289, 0.5304, 0.3093], ["P", "1a", 0, 0, 0], ["H", "1f", 0.5, 0, 0.5], ["F", "2i", 0.073, 0.1007, 0.1599], ["F", "2i", 0.1565, 0.2634, 0.9011], ["F", "2i", 0.2126, 0.5209, 0.5842], ["F", "2i", 0.3253, 0.797, 0.963], ["F", "2i", 0.392, 0.0253, 0.3936]], "relaxed_in": "r²SCAN+rVV10", "starting_structure": "a calculated one from the Materials Project"}, "values": {"net_doping_per_cm3": [1e+18, 1e+19, 1e+20, 1e+21], "seebeck_coefficient_microvolt_per_K": {"300 K": [665, 467, 272, 103], "600 K": [743, 545, 347, 156], "900 K": [781, 583, 384, 188]}, "seebeck_coefficient_with_scattering_by_density_of_states_microvolt_per_K": {"300 K": [617, 419, 225, 55], "600 K": [698, 500, 302, 117], "900 K": [752, 554, 356, 168]}, "seebeck_coefficient_by_axis_microvolt_per_K": {"best conducting": {"300 K": [667, 469, 274, 107], "600 K": [747, 549, 351, 160], "900 K": [780, 582, 383, 185]}, "second": {"300 K": [662, 464, 269, 98], "600 K": [738, 540, 342, 150], "900 K": [785, 587, 389, 197]}, "third": {"300 K": [664, 465, 269, 102], "600 K": [742, 543, 346, 156], "900 K": [773, 575, 376, 178]}}, "conductivity_over_relaxation_time_1e18_per_ohm_m_s": {"300 K": [0.0076, 0.075, 0.74, 6.4], "600 K": [0.0059, 0.059, 0.58, 5.1], "900 K": [0.0046, 0.046, 0.46, 4.1]}, "conductivity_over_relaxation_time_by_axis_1e18_per_ohm_m_s": {"best conducting": {"300 K": [0.012, 0.12, 1.1, 10], "600 K": [0.0093, 0.093, 0.92, 8.3], "900 K": [0.0074, 0.074, 0.73, 6.7]}, "second": {"300 K": [0.0081, 0.081, 0.8, 6.7], "600 K": [0.0061, 0.061, 0.6, 5.2], "900 K": [0.0048, 0.048, 0.47, 4.2]}, "third": {"300 K": [0.0029, 0.029, 0.28, 2.3], "600 K": [0.0022, 0.022, 0.22, 1.9], "900 K": [0.0017, 0.017, 0.17, 1.5]}}, "fermi_level_below_the_valence_band_top_eV": {"300 K": [-0.14, -0.08, -0.02, 0.08], "600 K": [-0.34, -0.22, -0.1, 0.04], "900 K": [-0.55, -0.38, -0.2, 0.0]}, "conductivity_mass_in_electron_masses": {"300 K": [3.7, 3.7, 3.8, 4.4], "600 K": [4.8, 4.8, 4.9, 5.5], "900 K": [6.1, 6.1, 6.1, 6.8]}, "seebeck_mass_in_electron_masses": {"300 K": [3.8, 3.8, 3.8, 3.7], "600 K": [3.5, 3.5, 3.4, 3.2], "900 K": [3.1, 3.1, 3.1, 2.9]}, "highest_power_factor_over_relaxation_time_1e10_W_per_m_K2_s": {"300 K": 7.5, "600 K": 13, "900 K": 15}, "doping_at_that_power_factor_per_cm3": {"300 K": 4e+20, "600 K": 7e+20, "900 K": 1e+21}, "seebeck_coefficient_at_that_power_factor_microvolt_per_K": {"300 K": 155, "600 K": 181, "900 K": 188}, "gap_of_these_bands_eV": 5.42}, "ground_state": {"method": "r²SCAN+rVV10", "program": "dft", "energy_above_hull_meV_per_atom": 0, "magnetic_order": "none"}, "notes_on_the_results": {"notes": ["The bands have a gap of 5.42 eV, against a gap of 6.11 eV without spin–orbit coupling.", "Within 0.3 eV of their top, the valence bands have maxima at the zone-boundary point k = (0, 0.5, 0) (one valley) and at the zone-boundary point k = (0.5, 0.5, 0.5) (one valley, 0.10 eV lower). Here k is in the reciprocal axes of the conventional cell. Valleys with a barrier of under 15 meV between them count as one. Where two bands cross, the interpolation can make the crossing look like a valley.", "The sums count the calculated bands' states within 1.2 eV of the band edges, with BoltzTraP2's limit on the Fermi function's argument (fd._FD_XMAX) set to 60. For the second set, our script finds the mean squared velocity at each energy in bins of 0.005 meV, on up to eight randomly shifted k-meshes.", "BoltzTraP2 interpolated the bands from 976 k-points that symmetry leaves distinct, and misses further points near the edges by about 1 meV. The crystal's lattice planes lie up to 8.5 Å apart, so each k-point near a band edge was put on a line of 12 across the zone, at right angles to those planes. As a check, the sums were repeated with lines of half as many, and with a Fourier series that is smoother from one line to the next, each time with other random shifts. That changes the given tables of Seebeck coefficients and conductivities by 1% or less, with a coefficient's size taken as at least 86 μV/K and at most 500.", "The highest power factor is sought among the dopings of 10¹⁷ to 10²¹ per cm³ that give the coefficient the carriers' own sign, and leave the Fermi level within 0.5 eV of the gap. At 900 K it is still rising at one of those limits."]}, "run_times": {"this_property": ["r²SCAN single point (14 atoms, 60 k-points): 8 s on 4 vCPUs (AMD EPYC).", "r²SCAN single point (14 atoms, 240 k-points): 10 s on 16 vCPUs (AMD EPYC).", "r²SCAN single point with band energies (14 atoms, 60 k-points, bands at 209 k-points): 11 s on 16 vCPUs (AMD EPYC).", "r²SCAN single point with band energies, 2 runs (14 atoms, 60 k-points): 12 s (bands at 15 k-points) and 13 s (bands at 39 k-points) on 4 vCPUs (AMD EPYC).", "r²SCAN+SOC single point with band energies, 2 runs (14 atoms, 60 k-points): 26 s (bands at 122 k-points) and 34 s (bands at 176 k-points) on 16 vCPUs (AMD EPYC).", "r²SCAN+SOC single point with band energies, 3 runs (14 atoms, 60 k-points): from 42 s (bands at 242 k-points) to 86 s (bands at 241 k-points) on 16 vCPUs (Intel Xeon), summing to 3.1 min.", "BoltzTraP2, band interpolation and Boltzmann transport, 3 runs (14 atoms, 4 bands): from 16 s to 22 s (both of those: 976 irreducible k-points) on 4 vCPUs (AMD EPYC), summing to 56 s.", "BoltzTraP2, band interpolation and search for valleys (14 atoms, 4 bands, 258 irreducible k-points): 2 s on 4 vCPUs (AMD EPYC).", "Together these used 78 vCPU-minutes."]}}